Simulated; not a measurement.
{"formula": "CaCoNiSi2", "space_group": "I-4m2", "property": "magnetic moments under pressure", "method": {"name": "r²SCAN, from cells of slightly less and more volume with the shape and atoms relaxed, at 0 K", "program": "dft", "known_error": "In our tests of r²SCAN on three strongly magnetic metals, the net moment's fall with pressure was within 12% of the measured one in two of them, but three times too small in YFe₂, and in 29 crystals whose d ln m/d ln V was 1 or more, another meta-GGA found no magnetic order in half, and typically differed by a factor of two in the rest."}, "notes": ["The remaining notes are on the crystal's structure and ground state.", "r²SCAN puts the magnetic metals Cr, Fe and Co too low in energy beside many of their compounds, so one that has been made can seem unstable, most of all where that element is among its competing phases.", "r²SCAN can give a metal moments that are too large, or that the real one lacks, and can choose the wrong order."], "caution": "The crystal's structure or ground state is in some doubt; see the notes after the results.", "structure": {"cell": {"a": 3.927, "c": 9.77}, "sites": [["Ca", "2a", 0, 0, 0], ["Co", "2c", 0, 0.5, 0.25], ["Ni", "2d", 0, 0.5, 0.75], ["Si", "4e", 0, 0, 0.3689]], "relaxed_in": "r²SCAN", "starting_structure": "a calculated one from the Open Quantum Materials Database"}, "values": {"log_moment_slope_with_log_volume": 2.12, "hydrostatic_bulk_modulus_GPa": 109}, "ground_state": {"method": "r²SCAN", "program": "dft", "energy_above_hull_meV_per_atom": 2, "magnetic_order": "antiferromagnetic", "kind_of_order_is_decided_in_this_method": false}, "notes_on_the_results": {"notes": ["With 2% less and more volume (steps of 0.02 in ln V), and the shape and atoms relaxed, in the same magnetic order, the pressure changes by +2.30 and −2.06 GPa, which is a bulk modulus of 109 GPa. Each 1% of volume changes a by 0.33% and c by 0.35%.", "The integral of the spin density's size, which is 0.27 μB per atom, changes by −4.36% when squeezed and by +4.14% when stretched, so d ln m/d ln V is 2.12.", "The remaining notes are on the crystal's structure and ground state.", "The magnetic order is undecided, since the lowest states are too close to rank with confidence."]}, "run_times": {"this_property": ["r²SCAN relaxation in a fixed cell, 6 runs (10 atoms, 675 k-points, spin-polarised): from 31 s (1 step) to 56 s (3 steps) on 16 vCPUs, summing to 4.7 min."]}}